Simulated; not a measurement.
{"film": "organosilicate glass (SiCOH) with one methyl group to three Si", "guest": "Ga", "charge": "+1", "method": "Plane-wave PAW DFT in our DFT code, at Γ, in fixed periodic cells with one added atom of the guest. Many starts were proposed by a learned potential, and r²SCAN found every structure here, with a cutoff of 330 eV, coarse grids and a held total spin. Energies are single points at those structures, with a free spin and the program's search for lower electronic states, in r²SCAN, r²SCAN+rVV10 and PBEsol at 570 eV, and in HSE06 and DD-PBE0 at 510 eV. (The cutoffs are smooth, and the program's warnings quote their upper ends, 10% higher.) Another method may prefer another site, spin or path than r²SCAN's. DD-PBE0 is PBE0 with 1/ε∞ of exact exchange, here 0.48. A full shell with a wide gap was tested for a magnetic state only in r²SCAN. There is no spin–orbit coupling, and no thermal or zero-point term. A cell's highest filled and lowest empty Kohn–Sham levels are given where they lie at the guest, shifted for its images, which can put them outside the gap.", "cells": "The film is modelled by 5 periodic cells, with no surface, which were chosen from 12 for a low energy and a wide gap. Each was built from chosen groups, with no dangling bond, by Wooten, Winer and Weaire's bond switching on our own rough springs, at a chosen 1.72 g/cm³, so its chemistry is assumed, and a deposited film has more defects. The learned potential PET-MAD-S 1.6 then relaxed each, with or without a brief anneal, and kept whichever of 60 or more local disturbances lowered it, and r²SCAN+rVV10 relaxed it to zero stress. This record uses 3 of them.", "check_against_measurements": "This film and charge haven't been checked. In the method's main check, which it missed, singly charged ions' barriers in SiO₂ and As₂Se₃ were about a quarter too low. Six looser comparisons were from 56% too low to 31% too high, and four disputed or doubtful measurements were missed by factors of 2 to 9.", "known_errors": "Cells' barriers scatter by a median 21% of their mean. A missed chain leaves a barrier too high, and a missed site too low. Searched twice as hard from another seed, 11 barriers under 2.8 eV moved by a mean of 7% (37% at worst). Higher ones are usually too high: 11 moved by a mean of 12% (39% at worst), mostly downwards. The RPA, at r²SCAN's structures, differed from 113 full shells' barriers by a mean of 4%, and VASP's r²SCAN from 14 barriers by 1%. In cells four times as large, 9 barriers at charge +1 moved by a mean of 1.4%, and 3 other saddles weren't found again. Real films have rarer and deeper traps, and other defects, than a few small cells do.", "film_alone": {"atoms_in_a_cell": {"Si": 30, "C": 10, "O": 55, "H": 30}, "density_g_per_cm3": 1.79, "r²SCAN_permittivity_at_Γ_as_a_median_of_three_cells": {"static": 3.27, "optical": 2.07}, "gap_at_Γ_eV": {"r²SCAN": 6.36, "r²SCAN+rVV10": 6.22, "PBEsol": 5.68, "HSE06": 7.25, "DD-PBE0": 10.12}}, "definitions": "A cell's barrier is the highest top on the lowest chain of hops found that takes the guest from its lowest site to a site at least 10 Å away, and counts from the lowest site. The search, in r²SCAN, pulled the guest from the low sites in many directions, ran elastic bands between some of them, converged the saddles that mattered, and relaxed to both sides of each. The other methods were run only at the first site and r²SCAN's one or two highest tops, so they can miss their own highest. It's that atom's own barrier, with no field and no other defect. The charge is the whole cell's, and the barrier has no correction for its images. The film's strain energy is that of its atoms as they stand, with the guest taken away, over the untouched film. Its lasting change compares the last site with the first, each emptied and relaxed. Two of the film's atoms count as bonded up to 0.33 Å over their covalent radii's sum, unless both are Si, Ge, B or P and they share two or more N, O or C neighbours. A bond is listed as broken or made only if their distance also changes by over 0.5 Å, and a metal's contacts with metals, Si or Ge aren't listed.", "this_charge's_mean_energy_over_the_stablest_at_mid-gap_eV": {"r²SCAN": 0.0, "HSE06": 0.0}, "mean_barrier_eV": {"r²SCAN": 0.51, "r²SCAN+rVV10": 0.52, "PBEsol": 0.5, "HSE06": 0.47, "DD-PBE0": 0.49}, "methods_spread_percent_of_r²SCAN's": 10, "methods_agree_on_the_cells'_order": false, "rates": {"about": "log₁₀ of the rate a second of such a move, from each method's mean barrier, with an assumed prefactor of 10¹³ a second, no field, and the film and the charge unchanged. An error of 0.2 eV is 1.5 powers of ten at 400 °C.", "100 °C": {"r²SCAN": 6.1, "r²SCAN+rVV10": 6.0, "PBEsol": 6.2, "HSE06": 6.7, "DD-PBE0": 6.4, "r²SCAN's_slowest_and_fastest_cells": [5.2, 7.5]}, "400 °C": {"r²SCAN": 9.2, "r²SCAN+rVV10": 9.1, "PBEsol": 9.3, "HSE06": 9.5, "DD-PBE0": 9.3, "r²SCAN's_slowest_and_fastest_cells": [8.7, 9.9]}}, "by_cell": {"cell 1": {"search": "41 pulls and 2 bands met 28 sites and 5 converged saddles, in 1,462 force calls, until nothing was left to try.", "barrier_eV": {"r²SCAN": 0.58, "r²SCAN+rVV10": 0.6, "PBEsol": 0.57, "HSE06": 0.51, "DD-PBE0": 0.56}, "r²SCAN": {"lowest_site": {"film's_bonds_changed": "none", "neighbours_Å": "O 2.28, O 2.42", "guest's_Bader_charge_e": 0.84, "cell's_moment_μB": 0, "highest_filled_level": {"over_the_film's_valence_edge_eV": -0.72, "share_on_the_guest": 0.5}, "lowest_empty_level": {"over_the_film's_valence_edge_eV": 4.46, "share_on_the_guest": 0.56}, "film's_strain_energy_eV": 0.48, "atoms_within_3.6_Å_of_the_guest_xyz": "O -0.42 1.23 -1.87; O 2.32 -0.61 -0.29; O 0.28 -1.15 -2.25; H -1.35 -2.15 1.53; O 2.20 1.82 -0.83; Si -0.38 0.09 -3.05; O 1.60 -0.38 2.71; Si 3.24 0.74 -0.25; H -3.12 0.42 1.09; H -1.56 2.92 0.45; O 0.45 1.97 2.75; O 1.42 -2.99 -0.89; Si 2.61 -2.22 -0.13; Si -0.81 2.86 -1.88; Si 0.41 -2.80 -2.16; O -0.87 -0.20 3.47"}, "highest_top": {"distance_from_the_lowest_site_Å": 2.3, "film's_bonds_changed_since_then": "none", "neighbours_Å": "O 2.35, O 2.39", "guest's_Bader_charge_e": 0.86, "cell's_moment_μB": 0, "lowest_empty_level": {"over_the_film's_valence_edge_eV": 3.66, "share_on_the_guest": 0.63}, "film's_strain_energy_eV": 0.56, "atoms_within_3.6_Å_of_the_guest_xyz": "O 0.51 -1.16 1.97; O 1.81 0.89 1.28; H -0.23 2.55 -1.13; H -2.64 -0.41 -0.83; Si 2.01 -0.50 2.16; H 0.45 -3.07 -0.14; H -1.57 1.80 -2.05; C -0.69 2.44 -2.11; O 0.74 0.21 -3.26; C -3.10 -1.30 -0.40; H -2.61 -2.18 -0.82; O -1.90 -2.06 2.10; O -2.97 0.34 1.84; O 3.01 -1.44 1.33"}, "hops": [{"top_eV": 0.58, "neighbours_at_the_top_Å": "O 2.35, O 2.39", "next_site_eV": 0.22, "neighbours_there_Å": "O 2.34", "guest_moves_Å": 5.6, "film's_largest_move_Å": 0.6, "lesser_sites_passed": 2}, {"top_eV": 0.41, "neighbours_at_the_top_Å": "none (the nearest is O at 2.66)", "next_site_eV": 0.01, "neighbours_there_Å": "O 2.38, O 2.39", "guest_moves_Å": 5.2, "film's_largest_move_Å": 2.0, "lesser_sites_passed": 2}, {"top_eV": 0.26, "neighbours_at_the_top_Å": "none (the nearest is O at 2.58)", "next_site_eV": 0.25, "neighbours_there_Å": "none (the nearest is O at 2.50)", "guest_moves_Å": 2.7, "film's_largest_move_Å": 0.2}], "film's_bonds_changed_at_the_end": "none", "lasting_change_in_the_film_eV": 0.0}}, "cell 2": {"search": "99 pulls and 10 bands met 28 sites and 10 converged saddles, in 3,761 force calls, until nothing was left to try.", "barrier_eV": {"r²SCAN": 0.55, "r²SCAN+rVV10": 0.52, "PBEsol": 0.5, "HSE06": 0.58, "DD-PBE0": 0.57}, "r²SCAN": {"lowest_site": {"film's_bonds_changed": "none", "neighbours_Å": "O 2.22", "guest's_Bader_charge_e": 0.85, "cell's_moment_μB": 0, "lowest_empty_level": {"over_the_film's_valence_edge_eV": 4.22, "share_on_the_guest": 0.61}, "film's_strain_energy_eV": 0.44, "atoms_within_3.6_Å_of_the_guest_xyz": "O -0.35 1.12 1.88; O 1.53 -0.52 2.03; O 1.33 1.95 -1.39; Si 0.91 0.72 2.91; H 1.70 -2.79 -0.05; H 2.84 -1.53 -0.59; O 1.42 -0.11 -3.05; Si -1.69 2.05 2.24; C 2.66 -2.31 0.16; H -2.86 -1.43 -1.55"}, "highest_top": {"distance_from_the_lowest_site_Å": 3.0, "film's_bonds_changed_since_then": "none", "neighbours_Å": "none (the nearest is O at 2.63)", "guest's_Bader_charge_e": 0.85, "cell's_moment_μB": 0, "lowest_empty_level": {"over_the_film's_valence_edge_eV": 3.95, "share_on_the_guest": 0.64}, "film's_strain_energy_eV": 0.4, "atoms_within_3.6_Å_of_the_guest_xyz": "O 2.41 -0.96 -0.43; O -2.53 0.71 0.14; O -0.83 2.21 -1.16; O 2.16 1.12 1.10; H -0.08 -2.88 -0.44; Si -2.12 2.27 -0.13; O 1.13 -1.08 -2.71; Si 3.17 0.39 0.02; H -1.94 -2.28 1.14; Si 1.93 -2.00 -1.63; C 0.84 -3.28 -0.87; Si -3.33 -0.28 1.20; O -1.65 2.93 1.25"}, "hops": [{"top_eV": 0.55, "neighbours_at_the_top_Å": "none (the nearest is O at 2.63)", "next_site_eV": 0.2, "neighbours_there_Å": "O 2.43", "guest_moves_Å": 8.6, "film's_largest_move_Å": 0.5, "lesser_sites_passed": 1}, {"top_eV": 0.43, "neighbours_at_the_top_Å": "O 2.15", "next_site_eV": 0.34, "neighbours_there_Å": "O 2.35, O 2.44", "guest_moves_Å": 2.5, "film's_largest_move_Å": 0.5}, {"top_eV": 0.52, "neighbours_at_the_top_Å": "O 2.24, O 2.35", "next_site_eV": 0.2, "neighbours_there_Å": "O 2.33, O 2.35", "guest_moves_Å": 5.1, "film's_largest_move_Å": 0.5, "lesser_sites_passed": 1}], "film's_bonds_changed_at_the_end": "none", "lasting_change_in_the_film_eV": 0.0}}, "cell 3": {"search": "86 pulls and 7 bands met 30 sites and 12 converged saddles, in 3,499 force calls, until nothing was left to try.", "barrier_eV": {"r²SCAN": 0.41, "r²SCAN+rVV10": 0.45, "PBEsol": 0.43, "HSE06": 0.32, "DD-PBE0": 0.35}, "r²SCAN": {"lowest_site": {"film's_bonds_changed": "none", "neighbours_Å": "O 2.33, O 2.47", "guest's_Bader_charge_e": 0.85, "cell's_moment_μB": 0, "lowest_empty_level": {"over_the_film's_valence_edge_eV": 4.3, "share_on_the_guest": 0.63}, "film's_strain_energy_eV": 0.42, "atoms_within_3.6_Å_of_the_guest_xyz": "O -1.04 0.84 1.91; O 1.39 0.28 2.03; O -0.46 2.78 -0.76; Si 0.31 1.30 2.76; O 2.75 0.79 -1.29; H 2.26 -2.19 0.31; H 1.02 -2.76 1.44; O -3.22 0.21 0.69; O 0.78 1.56 -2.82; Si -2.60 1.33 1.67; C 2.05 -2.41 1.36; Si 2.43 -0.96 2.41; Si 2.12 0.64 -2.80"}, "highest_top": {"distance_from_the_lowest_site_Å": 1.8, "film's_bonds_changed_since_then": "none", "neighbours_Å": "O 2.34", "guest's_Bader_charge_e": 0.87, "cell's_moment_μB": 0, "lowest_empty_level": {"over_the_film's_valence_edge_eV": 3.39, "share_on_the_guest": 0.71}, "film's_strain_energy_eV": 0.4, "atoms_within_3.6_Å_of_the_guest_xyz": "O 1.31 1.65 -1.02; O 2.20 -0.68 -1.40; H -2.47 1.61 -0.83; Si 2.76 0.83 -1.11; O 0.15 3.01 0.94; Si 0.84 3.18 -0.53; O -2.59 0.36 2.25; O 3.40 0.98 0.37"}, "hops": [{"top_eV": 0.41, "neighbours_at_the_top_Å": "O 2.34", "next_site_eV": 0.06, "neighbours_there_Å": "O 2.24", "guest_moves_Å": 6.0, "film's_largest_move_Å": 0.3, "lesser_sites_passed": 2}, {"top_eV": 0.25, "neighbours_at_the_top_Å": "none (the nearest is O at 2.50)", "next_site_eV": 0.1, "neighbours_there_Å": "none (the nearest is O at 2.51)", "guest_moves_Å": 4.0, "film's_largest_move_Å": 0.6, "lesser_sites_passed": 1}, {"top_eV": 0.22, "neighbours_at_the_top_Å": "none (the nearest is O at 2.52)", "next_site_eV": 0.16, "neighbours_there_Å": "none (the nearest is O at 2.56)", "guest_moves_Å": 3.1, "film's_largest_move_Å": 0.7}, {"top_eV": 0.3, "neighbours_at_the_top_Å": "O 2.39, O 2.44", "next_site_eV": 0.22, "neighbours_there_Å": "O 2.34", "guest_moves_Å": 2.8, "film's_largest_move_Å": 0.8}], "film's_bonds_changed_at_the_end": "none", "lasting_change_in_the_film_eV": 0.0}}}, "run_times": ["further relaxations at one charge, in r²SCAN at the searches' cutoff, in our DFT code, 3 runs (126 atoms): 1,055 to 1,624 s each on 8 vCPUs (Intel Xeon).", "a stretch of the search for hops, in r²SCAN at the searches' cutoff, in our DFT code, 4 runs (126 atoms): 261 to 7,392 s each on 16 vCPUs (AMD EPYC 9755, Intel Xeon, Intel Xeon 6975P-C).", "single points in r²SCAN, with the search for lower states, in our DFT code, 7 runs (125 to 126 atoms): 115 to 530 s each on 8 vCPUs (AMD EPYC, Intel Xeon).", "single points in r²SCAN, then r²SCAN+rVV10, then PBEsol, with the search for lower states, in our DFT code, 9 runs (126 atoms): 83 to 188 s each on 8 vCPUs (AMD EPYC, Intel Xeon).", "single points in HSE06, then DD-PBE0, with the search for lower states, in our DFT code, 9 runs (126 atoms): 136 to 524 s each on 16 vCPUs (AMD EPYC, Intel Xeon).", "relaxations of the film with the guest taken out, in r²SCAN at the searches' cutoff, in our DFT code, 3 runs (125 atoms): 202 to 352 s each on 4 vCPUs (Intel Xeon)."]}